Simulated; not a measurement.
{"formula": "La3Pd2B2N3", "space_group": "I4/mmm", "property": "orbital make-up of the electronic states", "method": {"name": "r²SCAN, with Löwdin's projections of the states", "program": "our DFT code", "known_error": "In our tests on 61 crystals, our DFT code and VASP agreed within 0.05 eV on a centre and 1 point on a share nine times in ten, but another choice of orbitals often changes a share by 10 to 60% of itself, and typically moves a centre by 0.1 eV, or by 0.3 for an early metal's d and 0.7 for a metal's p."}, "notes": ["Our DFT code projects the states on free atoms' orbitals, made orthogonal by Löwdin's method, and our own script averages over energy, so counts and shares are approximate.", "A shell's centre is the mean energy of the middle 80% of its filled states, over all its element's atoms, and its marks are the means around their 10% and 90% points. Its count includes its share of the bonds, so a formally empty shell has one too.", "What a shell has below the lowest energy that is counted, as in the 2s bands of N, O and F, is left out, so its count can be short.", "Energies are from the Fermi level, and states are counted down to −12 eV. A shell may have gaps between its marks, so its centre is a mean and needn't be a level. Weight in a distant band can pull a mark far out, and the centre too.", "Densities of states are of both spins, and are converged to about 5%, except beside narrow peaks and in dips. Those at the Fermi level are averaged over about 0.1 eV, so beside a steep edge they take in its tail.", "The rest of the states lies in shells that aren't named, such as most elements' outer s, or in no orbital, as between the atoms. Most metals' empty p shells aren't projected on, so their neighbours' counts and shares take in part of that weight.", "The d shell of La is wide enough to take in part of the neighbours' states, so its weight in the filled states and at the Fermi level can be too high.", "The f shell of La is empty in the free atom, so its count is mixed in from other states, and its weight in the filled states and at the Fermi level depends much on the projection."], "values": {"filled_shells": {"La 5d": {"electrons_per_atom": 1.6, "centre_eV": -2.96, "lower_mark_eV": -6.1, "upper_mark_eV": -0.3}, "La 4f": {"electrons_per_atom": 0.2, "centre_eV": -2.67, "lower_mark_eV": -5.5, "upper_mark_eV": -0.3}, "Pd 4d": {"electrons_per_atom": 9.1, "centre_eV": -3.96, "lower_mark_eV": -6.2, "upper_mark_eV": -2.3}, "B 2p": {"electrons_per_atom": 2.0, "centre_eV": -4.79, "lower_mark_eV": -6.9, "upper_mark_eV": -1.0}, "N 2p": {"electrons_per_atom": 3.9, "centre_eV": -3.73, "lower_mark_eV": -6.2, "upper_mark_eV": -2.1}}, "states_at_the_fermi_level_per_eV_per_atom": 0.38, "mean_states_per_eV_per_atom_in_ranges_from_the_fermi_level": {"−1.5 to 0 eV": 0.21, "−0.3 to 0 eV": 0.35, "0 to 0.3 eV": 0.36, "0 to 1.5 eV": 0.38}, "shares_at_the_fermi_level_percent": {"La 5d": 41, "B 2p": 20, "Pd 4d": 12, "N 2p": 9, "La 4f": 6, "the rest": 11}, "states_at_the_fermi_level_per_eV_per_atom_of_its_element": {"La 5d": 0.53, "La 4f": 0.078, "Pd 4d": 0.23, "B 2p": 0.39, "N 2p": 0.11}}, "structure": {"cell": {"a": 3.82, "c": 20.964}, "sites": [["La", "2a", 0, 0, 0], ["La", "4e", 0, 0, 0.3775], ["Pd", "4d", 0, 0.5, 0.25], ["B", "4e", 0, 0, 0.1883], ["N", "2b", 0, 0, 0.5], ["N", "4e", 0, 0, 0.1211]], "relaxed_in": "r²SCAN", "starting_structure": "a calculated one from the Alexandria database"}, "ground_state": {"method": "r²SCAN", "program": "our DFT code", "energy_above_hull_meV_per_atom": 71, "magnetic_order": "none"}, "notes_on_the_results": {"notes": ["Within 1.5 eV of the Fermi level the density of states, per eV and atom and averaged over about 0.1 eV, is highest (0.43) at +1.35 eV. Within 1.5 eV of the Fermi level it is lowest (0.12) at the lower end of that range."]}, "run_times": {"this_property": ["Our DFT code, r²SCAN single point with density of states (10 atoms, 10×10×10 k-mesh, 18×18×18 k-mesh for the density of states): 25 s on 16 vCPUs (AMD EPYC)."]}}